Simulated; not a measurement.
{"material": "amorphous SiO₂/largely crystalline HfO₂ with an oxide layer of 75% Ba and 25% La", "family": "dipole layers between amorphous silica and largely crystalline hafnia", "design": {"dopant": "Ba", "codopant": "La", "share": 25}, "added_cations_1e14_per_cm2": {"Ba": 5.44, "La": 1.81}, "method": "Learned potentials made this structure. NEP89 quenched the two films, and PET-MAD relaxed them, and then, with every mass set to 25 u, melted the middle of the stack at 5000 K, held it at 3200 K for 4.5 ps, cooled it to 1400 K in 9 ps and then to 100 K, and relaxed it. r²SCAN at 500 eV (PAW, Γ point, dipole correction) then relaxed it for up to 12 steps, towards 0.12 eV/Å. Atoms tagged 0 stayed where the potentials put them, and those tagged 2 moved as one body. The undoped stacks' and crystalline oxides' values were calculated beforehand in the DFT code, with the same PAW files. A threshold shift is the vacuum step of a blank, which is the same stack with a layer of HfO₂, less this stack's.", "check_against_measurements": "This method missed its check: for six elements, differences between mean shifts were 0.32 V off, where 0.25 was allowed and predicting no change gives 0.44. That supports a large change's direction, and not its size. The other quantities are unchecked. No measured shift was compared for Ba.", "limits": "There is no silicon channel, gate metal or fixed charge, and the layer was put at the interface by hand. The potentials have no explicit long-range electrostatics. PET-MAD's energies favour large dipoles more than r²SCAN's do, so it probably exaggerates differences between layers. The slab's free faces can set its gap. The melt's height is fixed by an assumed volume for each oxide, which the added thickness mostly repeats.", "note": "This is one small glass. Its step scatters from glass to glass by 0.6 to 1.2 V, depending on the layer, so only the mean of many is a prediction. A state's shares are as the DFT code divides it among the atoms, and another division would give other shares.", "zero_of_the_shifts": "The blank only adds HfO₂ to HfO₂, which should shift nothing, yet its vacuum step lies 0.26 ± 0.05 V from that of the stack with no layer, for an unknown cause. So the zero of these shifts is unsure by about that much, and those from the blank were mostly more negative than the measured ones.", "threshold_shift_of_all_cells_V": {"mean": -1.266, "standard_error": 0.076, "cells": 128, "mean_from_the_stack_with_no_layer": -1.001}, "r2SCAN": {"vacuum_step_hafnia_less_silica_eV": 0.458, "slab_gap_eV": 3.486, "highest_filled_state_shares": {"O": 0.94, "Si": 0.02, "Hf": 0.0, "Ba": 0.03, "La": 0.0}, "lowest_empty_state_shares": {"O": 0.72, "Si": 0.25, "Hf": 0.0, "Ba": 0.02, "La": 0.0}, "threshold_shift_V": -1.853, "largest_force_left_eV_per_angstrom": 0.105, "dopants": {"Ba": {"effective_coordination_number": 4.48, "oxygen_bond_angstrom": 2.624, "share_of_its_oxygens_on_Si": 0.56, "share_of_its_oxygens_on_Hf": 0.4}, "La": {"effective_coordination_number": 4.44, "oxygen_bond_angstrom": 2.351, "share_of_its_oxygens_on_Si": 0.22, "share_of_its_oxygens_on_Hf": 0.67}}, "Si_O_Si_bridges": 44, "oxygens_on_one_Si": 8, "O_O_bonds": 0}, "structure_from_the_learned_potentials": {"cell_angstrom": [10.5, 10.5, 30.0], "elements": "O O Si O Si O O O O O Si Si O O O O O O O Si O O Si O O O O O Si O O O O Si O Si O Si O O Si O O O Si O O O Si O Si Si Si Si Si O O O O O O O O O Si Si Si Si O Si O Si O O O Hf O O O O O O O Hf Hf O O O O O Hf Hf O O O O O O Hf Hf O O Hf O Hf O O Hf Hf O Hf Hf O O Hf O Hf O O Hf O O O O O O Hf O Hf O O Hf O O O Hf O Hf Hf O O Hf Hf O O Ba La Ba Ba O O Ba La O O O O O Ba O Ba", "tags": "11101100100001111100010011001010101110101001101101000000001100000111111121221212111222211121221111211111122112211222122221212222112211121122211211111111111111111", "positions_angstrom": [[2.873, 3.769, 12.113], [10.197, 4.625, 9.616], [1.25, 0.726, 9.436], [2.556, 7.418, 8.857], [3.664, 3.222, 13.48], [8.958, 10.307, 12.72], [2.048, 0.667, 8.03], [3.734, 3.728, 6.097], [1.286, 9.63, 9.969], [0.396, 8.59, 7.813], [4.088, 7.032, 8.507], [5.14, 9.681, 6.978], [4.251, 5.845, 7.42], [3.286, 1.678, 13.559], [4.887, 0.313, 11.37], [5.265, 3.41, 13.076], [0.268, 7.242, 10.064], [0.681, 5.431, 11.869], [7.866, 5.01, 7.708], [4.957, 4.532, 6.781], [5.914, 10.472, 8.18], [8.198, 0.003, 9.443], [1.022, 4.642, 8.671], [4.654, 8.32, 7.717], [7.699, 4.349, 12.684], [6.441, 8.887, 10.347], [7.579, 8.41, 8.009], [7.849, 2.363, 8.447], [8.93, 1.446, 12.67], [9.134, 9.117, 5.936], [10.05, 2.009, 13.649], [1.551, 3.405, 7.759], [6.942, 4.291, 10.094], [1.189, 8.236, 9.161], [7.437, 1.865, 13.282], [10.135, 5.888, 10.685], [4.503, 8.325, 11.901], [7.139, 3.821, 8.527], [3.218, 6.245, 11.825], [9.204, 5.132, 5.565], [2.205, 5.054, 11.436], [6.347, 9.361, 5.903], [3.873, 10.435, 6.305], [2.23, 4.84, 9.784], [5.674, 9.487, 11.677], [7.524, 7.031, 5.822], [6.013, 6.083, 11.923], [10.308, 1.336, 8.995], [2.306, 0.413, 6.447], [2.007, 1.506, 10.561], [7.704, 5.474, 6.159], [7.001, 9.549, 9.003], [0.225, 5.644, 5.952], [2.143, 3.384, 6.217], [7.676, 8.526, 6.383], [5.615, 3.677, 7.998], [6.231, 4.824, 5.753], [2.024, 1.841, 5.713], [4.867, 6.601, 9.808], [8.851, 1.957, 11.078], [0.423, 7.21, 5.496], [0.58, 5.734, 7.546], [1.295, 9.807, 5.781], [1.266, 4.502, 5.388], [0.193, 8.676, 6.221], [4.672, 6.808, 11.404], [7.297, 5.228, 11.407], [8.799, 1.479, 9.536], [8.602, 6.125, 11.069], [8.036, 9.341, 13.731], [7.035, 3.728, 15.148], [6.816, 3.325, 13.62], [9.196, 6.847, 22.778], [0.452, 1.086, 17.153], [7.446, 9.599, 24.551], [5.699, 8.31, 24.171], [2.43, 9.942, 15.188], [2.201, 4.327, 22.588], [2.26, 5.27, 18.921], [3.95, 1.917, 24.61], [4.062, 1.928, 17.046], [3.996, 2.957, 20.519], [5.885, 2.792, 18.825], [9.202, 3.068, 24.176], [0.448, 0.483, 23.077], [5.704, 4.318, 22.591], [0.452, 1.917, 24.604], [3.961, 8.208, 20.728], [0.487, 10.452, 20.679], [9.11, 5.315, 18.831], [9.197, 8.311, 24.17], [9.054, 9.384, 20.469], [3.944, 9.601, 24.545], [7.448, 7.159, 24.598], [3.996, 0.272, 20.929], [5.624, 5.492, 18.98], [3.941, 5.446, 20.958], [7.4, 8.24, 20.66], [7.448, 5.728, 23.071], [7.391, 1.545, 19.426], [7.401, 0.241, 21.001], [2.784, 10.307, 18.658], [5.678, 9.348, 20.458], [0.332, 2.907, 20.646], [2.4, 9.481, 20.44], [3.945, 7.161, 24.597], [3.948, 4.356, 24.543], [2.176, 3.956, 20.442], [0.243, 1.463, 19.073], [0.444, 9.602, 24.542], [3.946, 5.73, 23.071], [7.453, 6.76, 19.113], [7.454, 5.473, 20.898], [7.452, 1.915, 24.612], [3.949, 0.483, 23.083], [0.45, 4.358, 24.539], [3.91, 6.771, 19.236], [5.702, 9.569, 22.593], [2.199, 6.849, 22.773], [5.702, 3.065, 24.178], [2.201, 1.597, 22.789], [8.931, 0.146, 18.934], [5.698, 6.843, 22.781], [1.812, 7.857, 19.387], [2.196, 9.573, 22.587], [9.2, 4.322, 22.588], [2.201, 3.069, 24.173], [5.701, 1.594, 22.796], [4.037, 1.52, 18.973], [7.444, 2.94, 20.856], [9.199, 1.598, 22.792], [7.45, 0.48, 23.084], [0.405, 5.448, 20.888], [9.501, 7.81, 19.381], [3.705, 7.266, 17.288], [2.197, 8.313, 24.167], [0.454, 6.842, 16.992], [5.688, 4.132, 20.476], [0.447, 5.732, 23.066], [7.453, 4.355, 24.546], [9.192, 9.572, 22.591], [9.159, 4.1, 20.457], [0.408, 6.389, 18.902], [0.449, 7.162, 24.593], [5.806, 0.21, 18.9], [8.971, 6.09, 15.387], [1.909, 8.663, 16.922], [5.851, 8.938, 16.575], [5.016, 4.408, 16.648], [2.1, 2.385, 19.008], [7.398, 6.963, 17.164], [8.758, 1.664, 15.913], [2.264, 1.668, 15.75], [6.536, 9.396, 13.015], [8.574, 7.854, 13.808], [3.247, 3.93, 14.838], [9.052, 2.638, 18.812], [5.669, 7.982, 18.96], [4.326, 2.337, 10.235], [7.82, 10.007, 15.195], [2.368, 10.128, 12.568]]}, "structure_after_r2SCAN": {"cell_angstrom": [10.5, 10.5, 30.0], "elements": "O O Si O Si O O O O O Si Si O O O O O O O Si O O Si O O O O O Si O O O O Si O Si O Si O O Si O O O Si O O O Si O Si Si Si Si Si O O O O O O O O O Si Si Si Si O Si O Si O O O Hf O O O O O O O Hf Hf O O O O O Hf Hf O O O O O O Hf Hf O O Hf O Hf O O Hf Hf O Hf Hf O O Hf O Hf O O Hf O O O O O O Hf O Hf O O Hf O O O Hf O Hf Hf O O Hf Hf O O Ba La Ba Ba O O Ba La O O O O O Ba O Ba", "tags": "11101100100001111100010011001010101110101001101101000000001100000111111121221212111222211121221111211111122112211222122221212222112211121122211211111111111111111", "positions_angstrom": [[2.854, 3.738, 12.047], [10.192, 4.616, 9.608], [1.268, 0.724, 9.448], [2.556, 7.418, 8.857], [3.607, 3.206, 13.441], [8.959, 10.309, 12.69], [2.048, 0.667, 8.03], [3.734, 3.728, 6.097], [1.288, 9.628, 9.964], [0.396, 8.59, 7.813], [4.088, 7.032, 8.507], [5.14, 9.681, 6.978], [4.251, 5.845, 7.42], [3.237, 1.667, 13.53], [5.014, 0.285, 11.477], [5.21, 3.377, 13.012], [0.257, 7.233, 10.042], [0.683, 5.431, 11.852], [7.866, 5.01, 7.708], [4.957, 4.532, 6.781], [5.914, 10.472, 8.18], [8.189, 0.01, 9.442], [1.022, 4.642, 8.671], [4.654, 8.32, 7.717], [7.664, 4.29, 12.669], [6.436, 8.853, 10.32], [7.579, 8.41, 8.009], [7.849, 2.363, 8.447], [8.882, 1.44, 12.685], [9.134, 9.117, 5.936], [9.96, 2.038, 13.683], [1.551, 3.405, 7.759], [6.932, 4.281, 10.089], [1.189, 8.236, 9.161], [7.357, 1.807, 13.254], [10.127, 5.884, 10.681], [4.516, 8.299, 11.907], [7.139, 3.821, 8.527], [3.219, 6.225, 11.82], [9.204, 5.132, 5.565], [2.2, 5.043, 11.415], [6.347, 9.361, 5.903], [3.873, 10.435, 6.305], [2.228, 4.865, 9.763], [5.742, 9.412, 11.708], [7.524, 7.031, 5.822], [6.009, 6.056, 11.923], [10.316, 1.33, 9.027], [2.306, 0.413, 6.447], [2.061, 1.49, 10.554], [7.704, 5.474, 6.159], [7.001, 9.549, 9.003], [0.225, 5.644, 5.952], [2.143, 3.384, 6.217], [7.676, 8.526, 6.383], [5.615, 3.677, 7.998], [6.231, 4.824, 5.753], [2.024, 1.841, 5.713], [4.864, 6.593, 9.807], [8.815, 1.962, 11.086], [0.423, 7.21, 5.496], [0.58, 5.734, 7.546], [1.295, 9.807, 5.781], [1.266, 4.502, 5.388], [0.193, 8.676, 6.221], [4.672, 6.786, 11.406], [7.295, 5.199, 11.411], [8.8, 1.482, 9.549], [8.592, 6.1, 11.066], [8.162, 9.226, 13.699], [6.932, 3.677, 15.117], [6.749, 3.275, 13.589], [8.994, 6.823, 22.679], [0.265, 1.084, 17.063], [7.244, 9.576, 24.453], [5.496, 8.287, 24.073], [2.263, 10.004, 15.124], [1.998, 4.303, 22.489], [2.075, 5.275, 18.814], [3.748, 1.893, 24.512], [3.917, 1.907, 16.948], [3.796, 2.945, 20.419], [5.694, 2.792, 18.746], [9.0, 3.044, 24.077], [0.245, 0.459, 22.978], [5.502, 4.295, 22.492], [0.25, 1.893, 24.506], [3.762, 8.203, 20.622], [0.282, 10.449, 20.594], [8.928, 5.298, 18.728], [8.994, 8.288, 24.071], [8.853, 9.376, 20.37], [3.741, 9.577, 24.447], [7.245, 7.136, 24.5], [3.796, 0.26, 20.816], [5.41, 5.492, 18.891], [3.73, 5.433, 20.853], [7.206, 8.228, 20.561], [7.246, 5.704, 22.973], [7.197, 1.542, 19.349], [7.2, 0.221, 20.898], [2.51, 10.339, 18.579], [5.484, 9.341, 20.362], [0.152, 2.885, 20.551], [2.196, 9.47, 20.362], [3.743, 7.138, 24.499], [3.746, 4.333, 24.445], [1.989, 3.963, 20.341], [0.082, 1.447, 19.001], [0.241, 9.578, 24.444], [3.744, 5.706, 22.973], [7.26, 6.748, 19.038], [7.258, 5.459, 20.783], [7.25, 1.891, 24.514], [3.746, 0.459, 22.985], [0.247, 4.334, 24.44], [3.702, 6.78, 19.138], [5.5, 9.546, 22.494], [1.996, 6.826, 22.675], [5.5, 3.041, 24.08], [1.998, 1.573, 22.691], [8.727, 0.132, 18.827], [5.495, 6.82, 22.683], [1.599, 7.86, 19.3], [1.993, 9.549, 22.489], [8.998, 4.298, 22.49], [1.999, 3.045, 24.075], [5.499, 1.57, 22.698], [3.836, 1.518, 18.887], [7.256, 2.927, 20.771], [8.996, 1.574, 22.693], [7.247, 0.456, 22.986], [0.213, 5.428, 20.782], [9.302, 7.806, 19.279], [3.498, 7.333, 17.202], [1.995, 8.29, 24.068], [0.285, 6.817, 16.916], [5.489, 4.127, 20.385], [0.245, 5.708, 22.967], [7.25, 4.332, 24.448], [8.99, 9.549, 22.492], [8.974, 4.077, 20.359], [0.218, 6.382, 18.829], [0.246, 7.138, 24.495], [5.608, 0.2, 18.796], [8.86, 6.029, 15.418], [1.667, 8.697, 16.835], [5.671, 8.909, 16.502], [4.916, 4.417, 16.595], [1.908, 2.426, 18.865], [7.173, 6.897, 17.063], [8.555, 1.563, 15.942], [2.079, 1.739, 15.706], [6.654, 9.143, 12.981], [8.89, 7.82, 13.719], [3.149, 3.976, 14.744], [8.873, 2.617, 18.722], [5.485, 7.975, 18.868], [4.414, 2.293, 10.335], [7.839, 9.837, 15.162], [2.346, 10.082, 12.604]]}, "run_times": ["melt and quench of 2 cells with the learned potential PET-MAD, 64 runs (161 atoms): 2,527 to 5,559 s each on 4 vCPUs (AMD EPYC, Intel Xeon).", "r²SCAN relaxation, 128 runs (161 atoms): 138 to 1,475 s each on 16 vCPUs (AMD EPYC, Intel Xeon).", "HSE06 single point, 4 runs (161 atoms): 414 to 770 s each on 16 vCPUs (AMD EPYC, Intel Xeon)."]}